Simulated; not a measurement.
{"formula": "K2IF7", "space_group": "C2/c", "property": "electric field gradients and quadrupole couplings", "method": {"name": "r²SCAN", "program": "dft", "known_error": "In our tests on 74 crystals, 83 quadrupole couplings of various elements lay typically 10% from the measured ones, and within 25% four times in five, though small ones can be far off."}, "notes": ["The gradients are for atoms at rest. Vzz is the tensor's principal value of largest size. A coupling is the size of eQVzz/h, for the isotope's tabulated quadrupole moment Q (Stone, IAEA, INDC(NDS)-0833, 2021). A site's number counts its element's sites in the structure's order.", "Spin–orbit coupling is left out, which can move the gradients at and beside I. In our tests it moved some heavy elements' by next to nothing, and Bi's in Bi₂Se₃ by over half.", "The remaining notes are on the crystal's structure and ground state.", "The gap of a halide in r²SCAN is typically 25 to 35% too narrow, by our tests.", "With spin–orbit coupling a gap in r²SCAN is usually too narrow, so it needn't be nearer the real one than the gap without."], "caution": "Some of these results are doubtful; see the notes after them.", "values": {"sites": {"K": {"Vzz_1e21_V_per_m2": 1.25, "asymmetry": 0.81, "isotope": "39K", "quadrupole_coupling_size_MHz": 1.82, "highest_NQR_line_MHz": 1.0}, "I": {"Vzz_1e21_V_per_m2": -6.22, "asymmetry": 0.71, "Vzz_axis": "along b (towards a neighbouring F)", "isotope": "127I", "quadrupole_coupling_size_MHz": 104, "highest_NQR_line_MHz": 28.7}, "F1": {"Vzz_1e21_V_per_m2": 16.3, "asymmetry": 0.04}, "F2": {"Vzz_1e21_V_per_m2": 14.9, "asymmetry": 0.2}, "F3": {"Vzz_1e21_V_per_m2": 10.6, "asymmetry": 0.24}, "F4": {"Vzz_1e21_V_per_m2": 14.8, "asymmetry": 0.12}}}, "structure": {"cell": {"a": 13.771, "b": 6.726, "c": 8.945, "beta": 128.82}, "sites": [["K", "8f", 0.1816, 0.0455, 0.2715], ["I", "4e", 0, 0.5728, 0.25], ["F", "4e", 0, 0.8726, 0.25], ["F", "8f", 0.0813, 0.3532, 0.025], ["F", "8f", 0.1151, 0.3209, 0.4054], ["F", "8f", 0.1636, 0.3551, 0.8081]], "relaxed_in": "r²SCAN", "starting_structure": "a calculated one from the Alexandria database"}, "ground_state": {"method": "r²SCAN", "program": "dft", "energy_above_hull_meV_per_atom": 0, "magnetic_order": "none"}, "notes_on_the_results": {"notes": ["By Löwdin's projections, I's p orbital along the axis of Vzz holds 0.78 electrons, and the two across it 0.75 each on average. These counts move charge from anions to cations, so they compare only between sites with like neighbours, and to about 0.03 electron. In our tests an imbalance of under 0.2 electron followed the gradient poorly.", "Where the asymmetry is near 1, Vzz's sign and axis say little.", "The remaining notes are on the crystal's structure and ground state.", "The crystal's relaxation moved far from the starting structure."]}, "run_times": {"this_property": ["r²SCAN single point with electric field gradients (20 atoms, 135 k-points): 17 s on 16 vCPUs (Intel Xeon).", "r²SCAN single point (20 atoms, 135 k-points): 19 s on 16 vCPUs (Intel Xeon).", "Together these used 9.6 vCPU-minutes."]}}